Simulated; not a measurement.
{"step": "W(CH3)2* → W(CH2)(CH3)* + H*", "face": "W(110)", "about": "Part of a network of reactions for the thermal atomic layer deposition of W on itself. The slab was cut from the crystal at rev-vdW-DF2's lattice (a = 3.172 Å), and is 6.7 Å thick, with its lowest 50% of atoms held. In rev-vdW-DF2's tests of this slab with Cl, CO and an adatom, a finer k-mesh than the energies' moved an energy of adsorption by up to 0.04 eV (2.1%), a wider cell (where the site was the same) by 0.010 eV (0.5%), and more held layers by 0.02 eV (0.8%), where the percentages are of those energies' mean size.", "method": "Plane-wave PAW DFT in our DFT code. rev-vdW-DF2 made the structures and vibrations, from starts that learned potentials proposed, and r²SCAN+rVV10, optB88-vdW and RPBE are single points on those structures. optB88-vdW is close kin to rev-vdW-DF2, so their agreement shows little, and RPBE has no dispersion, so it binds large fragments too weakly. A star marks what is adsorbed. Each fragment is alone in its cell on a clean face, where a film that grows is crowded and rough. Energies are electronic, with no zero-point energy unless they say so. The slab is W64, with its lowest 32 atoms held, in a cell of 1.14 nm² by 25 Å, with a dipole correction. Its k-mesh is 3×3 for structures and 3×3 for energies, which are extrapolated from a Gaussian smearing of 0.2 eV. Each energy had a search for lower electronic states. rev-vdW-DF2's also tested for a magnet, and the other methods have spin only where it found one. Wavenumbers are with the slab held still, so by the reduced mass the stretch of a bond to one of its atoms is too low, by up to about half where that atom is much the lighter. Reactants and products are each at their lowest found, and apart, from runs that aren't among those timed here. Atoms count as bonded within 1.22 times the sum of their covalent radii plus 0.1 Å, and hollows of different stacking aren't told apart.", "search": "The learned potential PET-MAD began 18 scans and 40 guesses with the bonds half made, and refined the lowest, which it also tried at 24 other places. Another learned potential climbed from 32 copies of the lowest tops. DFT tried 2 of the lowest paths, and a lower one may exist. Moves between sites and conformers are taken to be faster than the step. One calculator jumped between all these structures, which is the likely cause of any warning on its trajectory's energy.", "known_errors": ["Against 15 barriers of small molecules on Ru, Rh, Ir and NiAl, derived from measurements (three are those of functionals that match molecular beams, one of them RPBE), the mean absolute error was 0.41 eV (46% of the mean size) in rev-vdW-DF2, 0.50 (55%) in r²SCAN+rVV10, 0.35 (39%) in optB88-vdW and 0.16 (18%) in RPBE. On average rev-vdW-DF2 put the 7 from the gas 0.56 eV (77%) too low, the 5 splittings on the surface 0.29 eV (31%) too low and the 3 recombinations 0.28 eV (22%) too high. In rev-vdW-DF2, 29 differences between them of over 0.2 eV (0.87 on average) were 58% off, and 86% had the right sign. So rev-vdW-DF2 missed our pass mark (0.2 eV and 25%, with differences under 50% off and 85% right in sign). RPBE met it. Trends between faces are barely tested. No measured case had a halogen, a precursor or a large ligand, or was on Mo or a silicide.", "In all 26 whole reactions that were checked against tabulated enthalpies (of metal halides, carbonyls and RuO₄), all four methods put the way from the gaseous precursor to the film too far uphill, by a mean 1.6 to 1.9 eV a molecule (47% to 57% of the mean size). Their spread doesn't show this error, and how it's shared among the steps is unknown.", "A random 162 steps were searched again on PET-MAD alone, about three times as hard and from another seed. In rev-vdW-DF2 its top was over 0.1 eV lower (about 14% of a typical barrier) in 24, and that much higher in 11. Only 10 of the lower ones were converged saddles that lead to the products, and those were at most 0.5 eV lower.", "As a test of the program alone, VASP made r²SCAN+rVV10 single points on the same structures for 1099 steps of smaller fragments without spin. Its barriers differed from our DFT code's by a mean 0.004 eV (0.6% of their mean size), and by at most 0.03."], "outcome": "The top is a saddle that was converged on DFT's forces, with a negative curvature along its mode. DFT relaxations from its two sides gave the structures before and after it. Those could stop at 0.05 eV/Å, so either may be a shelf and no true minimum.", "top_above_the_reactants_eV": {"rev-vdW-DF2": 0.4, "r²SCAN+rVV10": 0.43, "optB88-vdW": 0.43, "RPBE": 0.44, "range": "0.04 eV, 9% of their mean size (0.03 eV without RPBE)"}, "reaction_energy_eV": {"rev-vdW-DF2": -0.2, "r²SCAN+rVV10": -0.32, "optB88-vdW": -0.07, "RPBE": -0.02, "range": "0.30 eV, 197% of their mean size (0.25 eV without RPBE)", "signs": "too near zero to tell"}, "rates": {"about": "By transition-state theory, at kT/h over the highest in free energy of the top and the two sides, with no tunnelling, diffusion or count of equivalent paths. Where two fragments meet, a constant is per site, and is to be multiplied by both coverages. The adsorbate's atoms vibrate harmonically on a rigid slab, with imaginary modes and those under 50 cm⁻¹ raised to that, which understates the entropy of what is loosely bound.", "°C": [200, 300, 400], "forward": {"rev-vdW-DF2_zero_point_change_to_the_top_eV": -0.13, "rev-vdW-DF2_prefactor_over_the_top_at_300_°C_per_s": "8.9e+12", "log10_rate_constant_per_s": {"rev-vdW-DF2": [10.0, 10.6, 11.0], "r²SCAN+rVV10": [9.7, 10.3, 10.8], "optB88-vdW": [9.7, 10.3, 10.8], "RPBE": [9.6, 10.2, 10.7], "range": [0.4, 0.4, 0.3], "range_without_RPBE": [0.3, 0.3, 0.2]}}, "backward": {"rev-vdW-DF2_zero_point_change_to_the_top_eV": 0.03, "rev-vdW-DF2_prefactor_over_the_top_at_300_°C_per_s": "2.0e+13", "log10_rate_constant_per_s": {"rev-vdW-DF2": [6.5, 7.7, 8.6], "r²SCAN+rVV10": [4.9, 6.4, 7.5], "optB88-vdW": [7.5, 8.6, 9.4], "RPBE": [8.0, 9.0, 9.7], "range": [3.1, 2.6, 2.2], "range_without_RPBE": [2.6, 2.2, 1.9]}}}, "in_rev-vdW-DF2": {"apart": {"W(CH3)2*": "W to 4 W; C to 1 W (×2); H to 1 W (×2)", "W(CH2)(CH3)*": "W to 4 W; C to 3 W; H to 1 W (×2); C to 1 W", "H*": "H to 3 W"}, "along_the_path": {"before": {"eV_against_the_top_on_the_structures_mesh": -0.4, "parting_C2–H3_Å": 1.15, "bonded": "W to 4 W; C to 1 W (×2); H to 1 W (×2)"}, "top": {"eV_against_the_top_on_the_structures_mesh": 0.0, "parting_C2–H3_Å": 1.62, "bonded": "W to 4 W; C to 1 W (×2); H to 1 W (×2)"}, "after": {"eV_against_the_top_on_the_structures_mesh": -0.48, "parting_C2–H3_Å": 2.5, "bonded": "W to 4 W; C to 1 W (×2); H to 3 W; H to 1 W"}}, "at_the_top": {"bonds_to_the_slab_Å": {"W1–W(s)": [2.51, 2.53, 2.85, 2.86], "C2–W(s)": [2.29], "H3–W(s)": [1.83], "C6–W(s)": [2.47], "H7–W(s)": [2.16]}, "own_bonds_Å": {"W1–C2": 2.14, "C2–H4": 1.1, "C2–H5": 1.1, "W1–C6": 2.19, "C6–H7": 1.14, "C6–H8": 1.11, "C6–H9": 1.11}, "bader_charge_e": -0.71, "bader_charges_e": {"W1": 0.56, "C2": -0.62, "H3": -0.19, "H4": 0.02, "H5": 0.03, "C6": -0.54, "H7": -0.01, "H8": 0.02, "H9": 0.02}, "work_function_eV": {"clean": 5.02, "with_it": 4.39}, "d_band_centre_of_the_bonded_atoms_when_clean_eV": 0.0, "largest_move_of_a_slab_atom_Å": 0.19, "wavenumbers_cm-1": "895i 92 101 143 159 180 231 279 291 355 436 527 539 544 580 786 938 1227 1257 1317 1369 1618 2515 2883 2918 2949 2980", "structure_Å": "W1 0.00 0.00 1.93; C2 1.64 -1.27 2.46; H3 2.37 -2.40 1.56; H4 1.29 -2.12 3.07; H5 2.50 -0.79 2.96; C6 -1.71 1.18 2.63; H7 -2.55 1.78 2.15; H8 -1.22 1.94 3.27; H9 -2.26 0.46 3.26; W(s) 1.81 -1.33 0.18; W(s) 0.93 1.31 0.01; W(s) -0.95 -1.34 0.01; W(s) -1.85 1.29 0.17"}}, "run_times": ["a search for a fragment's poses with the learned potential PET-MAD (73 atoms): 448 s on 16 vCPUs (Intel Xeon).", "a search for a step's saddles with the learned potential PET-MAD (73 atoms): 383 s on 16 vCPUs (AMD EPYC).", "rev-vdW-DF2 search for a saddle and its ends in our DFT code, with the learned potential PET-MAD choosing the steps (73 atoms): 1,072 s on 16 vCPUs (AMD EPYC).", "rev-vdW-DF2 relaxation of a slab in our DFT code (64 atoms): 78 s on 16 vCPUs (Intel Xeon).", "rev-vdW-DF2 single point on a slab in our DFT code, with a search for lower electronic states, 3 runs (64 to 73 atoms): 122 to 750 s each on 16 vCPUs (AMD EPYC, Intel Xeon).", "r²SCAN+rVV10 single point on a slab in our DFT code, with a search for lower electronic states, 2 runs (64 to 73 atoms): 147 to 151 s each on 16 vCPUs (AMD EPYC).", "optB88-vdW single point on a slab in our DFT code, with a search for lower electronic states, 2 runs (64 to 73 atoms): 45 to 81 s each on 16 vCPUs (AMD EPYC).", "RPBE single point on a slab in our DFT code, with a search for lower electronic states, 2 runs (64 to 73 atoms): 29 to 93 s each on 16 vCPUs (AMD EPYC, Intel Xeon).", "searches for saddles and their ends with a learned potential, and not DFT (73 atoms): 16 s on one shared H100.", "rev-vdW-DF2 force constants of an adsorbate by finite differences in our DFT code, 2 runs (73 atoms): 1,384 to 2,988 s each on 16 vCPUs (Intel Xeon)."]}